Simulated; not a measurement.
{"material": "amorphous Sn₇₃W₁₉In₈ oxide", "nominal_atomic_percent": {"In": 2.54, "O": 68.25, "Sn": 23.17, "W": 6.03}, "how_its_cells_were_made": "The learned potential PET-MAD-S 1.6 cooled 6 melts of about 99 atoms (starting temperature 3500 to 3800 K) at 77 to 84 K/ps, with its pressure corrected to DFT's, to 45% of their starting temperature, and then to 300 K in a few ps. VASP, in r²SCAN+rVV10 without spin, then relaxed each glass's atoms and volume at 0 K. Springs kept the hot anions from pairing. So fast a quench leaves more disorder than a real glass has, and the composition may really crystallise or unmix.", "cell": "Number 5 of 6. One cell's values scatter about the glass's.", "atoms_in_the_cell": {"In": 2, "O": 67, "Sn": 23, "W": 6}, "structure": {"method": "A learned potential's quench, last relaxed in r²SCAN+rVV10 by our DFT code.", "cubic_cell_side_angstrom": 10.853, "positions_angstrom": {"In": [[3.54, 6.83, 9.54], [1.44, 2.26, 6.07]], "O": [[2.44, 2.29, 0.54], [8.04, 2.01, 2.11], [4.77, 9.92, 4.2], [1.46, 7.34, 10.19], [2.96, 4.83, 10.06], [6.5, 1.01, 0.39], [8.39, 0.51, 4.85], [1.21, 4.96, 1.29], [10.39, 5.91, 8.06], [4.0, 0.2, 10.17], [9.86, 0.09, 2.36], [9.26, 8.48, 6.05], [4.68, 1.66, 2.37], [0.38, 2.1, 9.27], [3.2, 1.86, 4.98], [7.29, 6.8, 0.18], [4.04, 9.48, 1.6], [10.63, 8.69, 0.88], [2.4, 8.89, 5.3], [0.94, 6.8, 5.66], [9.67, 0.27, 7.66], [10.76, 6.21, 3.04], [9.17, 5.93, 5.48], [0.04, 9.29, 4.29], [9.4, 3.72, 3.92], [6.79, 9.6, 5.88], [1.81, 0.32, 6.71], [9.49, 0.8, 10.59], [10.85, 1.17, 4.94], [9.72, 5.99, 0.36], [7.74, 9.14, 0.66], [5.81, 1.43, 4.97], [1.87, 8.03, 2.32], [7.63, 1.91, 8.68], [9.38, 3.51, 9.92], [1.44, 10.84, 0.92], [7.65, 5.83, 2.67], [6.41, 3.51, 3.65], [0.86, 4.07, 5.2], [6.72, 5.73, 5.74], [5.13, 2.94, 10.21], [4.34, 7.65, 6.46], [7.28, 4.23, 0.52], [2.56, 3.77, 3.06], [2.0, 3.59, 7.62], [3.77, 6.61, 0.98], [7.03, 10.45, 2.82], [7.05, 7.69, 7.78], [4.83, 4.21, 1.92], [0.55, 8.67, 7.48], [3.98, 4.29, 5.48], [5.17, 8.11, 9.38], [4.81, 5.23, 8.18], [2.31, 10.83, 3.24], [7.9, 5.51, 8.73], [9.19, 8.24, 9.1], [3.91, 6.91, 3.81], [9.85, 2.97, 7.21], [4.14, 1.77, 8.09], [4.27, 10.44, 6.94], [6.55, 10.21, 8.78], [8.76, 8.14, 3.05], [2.9, 8.73, 8.33], [5.87, 7.89, 2.46], [1.12, 10.53, 9.36], [0.03, 2.55, 2.17], [2.44, 6.28, 7.54]], "Sn": [[10.15, 7.42, 4.52], [8.17, 0.18, 1.17], [3.05, 4.15, 1.09], [3.79, 3.62, 8.73], [6.22, 2.8, 1.44], [0.57, 6.83, 1.1], [2.87, 0.01, 8.46], [4.86, 5.79, 6.27], [4.38, 3.12, 3.93], [5.54, 8.99, 7.38], [0.58, 4.26, 3.2], [8.82, 6.9, 7.36], [9.45, 1.74, 3.54], [3.19, 10.75, 5.11], [0.71, 9.82, 2.47], [5.77, 1.18, 9.39], [9.9, 10.4, 5.81], [7.18, 8.42, 9.71], [0.2, 8.85, 9.61], [0.86, 5.11, 6.9], [3.38, 0.51, 1.33], [0.44, 1.63, 0.34], [7.76, 4.78, 4.39]], "W": [[7.49, 7.47, 1.95], [3.8, 7.8, 2.32], [6.41, 10.71, 4.49], [2.09, 8.0, 6.8], [8.5, 4.99, 10.32], [9.47, 1.89, 8.54]]}}, "density": {"method": "The volume that VASP's r²SCAN+rVV10 gave after the learned potential's quench.", "known_error": "It was 4% from the measured density (root mean square) in 45 oxide glasses and dense films.", "g_per_cm3": 6.67}, "thermal_conductivity": {"method": "Calculated by the harmonic theory of Allen and Feldman, in r²SCAN+rVV10 without spin, by our plane-wave PAW DFT code. That relaxed the cell's atoms again at its volume, to 0.003 eV/Å, and found its force constants by perturbation theory, at 500 eV and Γ. They were interpolated to 4×4×4 wavevectors, with the long-ranged forces of the Born charges. A mode's diffusivity sums its couplings to the others by the heat flux, and we gave that sum's delta function a Gaussian's standard deviation of 1.1 meV, which is four spacings of the lower half of the modes. The modes have Bose–Einstein statistics, and the structure is frozen at every temperature. Anharmonicity, the long free paths of sound waves, any electrons' heat and a film's interfaces are left out.", "known_error": "It usually reads low, and it failed its check on films. For about 55 bulk oxide glasses at room temperature, it gave a median 0.8 of the measured value, and 0.65 to 1.1 for eight in ten. About a quarter of those were measured as diffusivities, which we multiplied by our own heat capacities. For 19 oxide and nitride films the median was 0.8 too, but that range was 0.5 to 1.6, and it predicted the changes between one laboratory's films no better than assuming none. In–Zn and In–Ga–Zn oxides read 0.45 to 0.75, and no oxide of Hf or Zr could be checked. Other temperatures are nearly unchecked, and the cold values can be much lower still, as Si₃N₄'s was at 100 K.", "at_300_k_w_per_m_k": 0.726, "along_x_y_and_z_at_300_k_w_per_m_k": [0.735, 0.753, 0.689], "by_temperature_w_per_m_k": {"100 K": 0.4, "150 K": 0.53, "200 K": 0.619, "250 K": 0.681, "300 K": 0.726, "400 K": 0.782, "500 K": 0.813, "600 K": 0.832}}, "dielectric_response": {"method": "Perturbation theory in r²SCAN+rVV10 by our DFT code, on a shifted 2×2×2 mesh, with the ions' part from the harmonic modes at Γ. One soft mode can dominate that part in a cell.", "known_error": "These weren't themselves checked against measurements. In 356 oxide cells both constants were a median 2% above those of a method in VASP, whose static constant erred by about 25% against measured oxides. That one was 1.6 to 1.8 times too high for five of nine films with much La or Zr, and only 0.4 to 0.6 of the four highest measured constants, those of Nb₂O₅, SrTa₂O₆, LaLuO₃ and a bismuth borate.", "electronic_dielectric_constant": 4.27, "static_dielectric_constant": 15.0, "mean_born_charges_e": {"In": 3.52, "O": -2.08, "Sn": 4.3, "W": 5.58}}, "run_times": ["r²SCAN+rVV10 relaxation, perturbation theory with a field and Allen–Feldman sums in our DFT code (98 atoms): 647 s on 16 vCPUs (AMD EPYC)."]}